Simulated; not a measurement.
{"formula": "KMnThSe4", "space_group": "P2_1/m", "property": "electric field gradients and quadrupole couplings", "method": {"name": "r²SCAN+rVV10", "program": "dft", "known_error": "In our tests on 74 crystals, none a known magnet or with a U, 83 quadrupole couplings lay typically 10% from the measured ones, but small ones can be far off, and in four salts with nearly degenerate d orbitals Fe's Mössbauer splittings were mostly 1.6 to 3 times too large."}, "notes": ["The gradients are for atoms at rest. Vzz is the tensor's principal value of largest size. A coupling is the size of eQVzz/h, for the isotope's tabulated quadrupole moment Q (Stone, IAEA, INDC(NDS)-0833, 2021). A site's number counts its element's sites in the structure's order.", "Spin–orbit coupling is left out, which can move the gradients at and beside Th. In our tests it moved some heavy elements' by next to nothing, and Bi's in Bi₂Se₃ by over half.", "We haven't compared a gradient at Th with measurement, so the known error doesn't cover it.", "The gradients are those of the magnetic state, whose order, uneven filling of the orbitals or slight distortion can give a site a gradient or an asymmetry that the structure's symmetry forbids. Where it makes a site's atoms differ, the largest is given. An NQR line leaves out the hyperfine field of that order, which would split it.", "The remaining notes are on the crystal's structure and ground state.", "Without a U, the gap in r²SCAN+rVV10 of a compound with moments on an open d shell can be several times too narrow.", "r²SCAN+rVV10 can choose the wrong magnetic order, or give one to a crystal that really has none."], "caution": "Some of these results are doubtful; see the notes after them.", "values": {"sites": {"K": {"Vzz_1e21_V_per_m2": -1.12, "asymmetry": 0.82, "isotope": "39K", "quadrupole_coupling_size_MHz": 1.63, "highest_NQR_line_MHz": 0.903}, "Mn": {"Vzz_1e21_V_per_m2": 5.57, "asymmetry": 0.87, "Vzz_axis": "along b", "isotope": "55Mn", "quadrupole_coupling_size_MHz": 44.5, "highest_NQR_line_MHz": 12.0}, "Th": {"Vzz_1e21_V_per_m2": 19.8, "asymmetry": 0.46, "isotope": "229Th", "quadrupole_coupling_size_MHz": 1489, "highest_NQR_line_MHz": 430}, "Se1": {"Vzz_1e21_V_per_m2": -4.76, "asymmetry": 0.89}, "Se2": {"Vzz_1e21_V_per_m2": 6.24, "asymmetry": 0.17}, "Se3": {"Vzz_1e21_V_per_m2": 25.3, "asymmetry": 0.2}}}, "structure": {"cell": {"a": 7.211, "b": 6.079, "c": 9.227, "beta": 108.63}, "sites": [["K", "2e", 0.2371, 0.25, 0.4437], ["Mn", "2e", 0.7357, 0.25, 0.8085], ["Th", "2e", 0.2372, 0.25, 0.9367], ["Se", "2e", 0.9261, 0.25, 0.0847], ["Se", "2e", 0.9381, 0.25, 0.6454], ["Se", "4f", 0.4744, 0.5146, 0.782]], "relaxed_in": "r²SCAN+rVV10", "starting_structure": "a calculated one from the Alexandria database"}, "ground_state": {"method": "r²SCAN+rVV10", "program": "dft", "energy_above_hull_meV_per_atom": 77, "magnetic_order": "antiferromagnetic"}, "notes_on_the_results": {"notes": ["By Löwdin's projections, Mn's d orbitals hold 5.43 electrons, and dxy + dx²−y² − (dxz + dyz)/2 − dz² is +0.06, with z along the axis of Vzz. These counts move charge from anions to cations, so they compare only between sites with like neighbours, and to about 0.03 electron. A positive imbalance makes Vzz more positive, but uneven p orbitals, which aren't counted, often outweigh it.", "Where the asymmetry is near 1, Vzz's sign and axis say little.", "The remaining notes are on the crystal's structure and ground state.", "In its magnetic order, a distortion shifts atoms by up to 0.01 Å, which is averaged out in the structure that is given."]}, "run_times": {"this_property": ["r²SCAN+rVV10 single point with electric field gradients (28 atoms, 60 k-points, spin-polarised): 56 s on 16 vCPUs (AMD EPYC).", "r²SCAN+rVV10 single point (28 atoms, 60 k-points, spin-polarised): 67 s on 16 vCPUs (AMD EPYC).", "Together these used 33 vCPU-minutes."]}}